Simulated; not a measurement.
{"step": "C2H2* → 2 CH*", "face": "D0₂₃-ZrAl₃(110)", "about": "Part of a network of reactions for the thermal atomic layer deposition of ZrAl3 on itself. The slab was cut from the crystal at rev-vdW-DF2's lattice (a = 4.007, c = 17.296 Å), and is 8.6 Å thick, with its lowest 57% of atoms held and Al outermost. In rev-vdW-DF2 it had the lowest surface energy of 26 endings of 5 low-index faces that aren't polar, each in its smallest cell, at chemical potentials midway between those of the film's equilibria with its two neighbouring solids. In rev-vdW-DF2's tests of this slab with Cl, CO and an adatom, a finer k-mesh than the energies' moved an energy of adsorption by up to 0.03 eV (1.9%), a wider cell (where the site was the same) by 0.01 eV (0.7%), and more held layers by 0.05 eV (3.6%), where the percentages are of those energies' mean size. The film is taken to be this form of the crystal, though it may grow in another, or be amorphous.", "method": "Plane-wave PAW DFT in our DFT code. rev-vdW-DF2 made the structures and vibrations, from starts that learned potentials proposed, and r²SCAN+rVV10, optB88-vdW and RPBE are single points on those structures. optB88-vdW is close kin to rev-vdW-DF2, so their agreement shows little, and RPBE has no dispersion, so it binds large fragments too weakly. A star marks what is adsorbed. Each fragment is alone in its cell on a clean face, where a film that grows is crowded and rough. Energies are electronic, with no zero-point energy unless they say so. The slab is Al66Zr18, with its lowest 48 atoms held, in a cell of 1.47 nm² by 25 Å, with a dipole correction. Its k-mesh is 2×2 shifted for structures and 3×3 shifted for energies, which are extrapolated from a Gaussian smearing of 0.2 eV. Each energy had a search for lower electronic states. rev-vdW-DF2's also tested for a magnet, and the other methods have spin only where it found one. Wavenumbers are with the slab held still, so by the reduced mass the stretch of a bond to one of its atoms is too low, by up to about half where that atom is much the lighter. Reactants and products are each at their lowest found, and apart, from runs that aren't among those timed here. Free molecules and solids were relaxed in rev-vdW-DF2 too, in cells and meshes of their own, and each method has one cutoff for them and the slab. Atoms count as bonded within 1.22 times the sum of their covalent radii plus 0.1 Å, and hollows of different stacking aren't told apart.", "search": "The learned potential PET-MAD began 18 scans and 40 guesses with the bonds half made, and refined the lowest, which it also tried at 24 other places. Another learned potential climbed from 32 copies of the lowest tops. DFT tried 1 of the lowest paths, and a lower one may exist. Moves between sites and conformers are taken to be faster than the step. One calculator jumped between all these structures, which is the likely cause of any warning on its trajectory's energy.", "known_errors": ["Against 15 barriers of small molecules on Ru, Rh, Ir and NiAl, derived from measurements (three are those of functionals that match molecular beams, one of them RPBE), the mean absolute error was 0.41 eV (46% of the mean size) in rev-vdW-DF2, 0.50 (55%) in r²SCAN+rVV10, 0.35 (39%) in optB88-vdW and 0.16 (18%) in RPBE. On average rev-vdW-DF2 put the 7 from the gas 0.56 eV (77%) too low, the 5 splittings on the surface 0.29 eV (31%) too low and the 3 recombinations 0.28 eV (22%) too high. In rev-vdW-DF2, 29 differences between them of over 0.2 eV (0.87 on average) were 58% off, and 86% had the right sign. So rev-vdW-DF2 missed our pass mark (0.2 eV and 25%, with differences under 50% off and 85% right in sign). RPBE met it. Trends between faces are barely tested. No measured case had a halogen, a precursor or a large ligand, or was on Mo or a silicide.", "A random 162 steps were searched again on PET-MAD alone, about three times as hard and from another seed. In rev-vdW-DF2 its top was over 0.1 eV lower (about 14% of a typical barrier) in 24, and that much higher in 11. Only 10 of the lower ones were converged saddles that lead to the products, and those were at most 0.5 eV lower.", "As a test of the program alone, VASP made r²SCAN+rVV10 single points on the same structures for 1099 steps of smaller fragments without spin. Its barriers differed from our DFT code's by a mean 0.004 eV (0.6% of their mean size), and by at most 0.03."], "outcome": "The top is a saddle that was converged on DFT's forces, with a negative curvature along its mode. DFT relaxations from its two sides gave the structures before and after it. Those could stop at 0.05 eV/Å, so either may be a shelf and no true minimum.", "top_above_the_reactants_eV": {"rev-vdW-DF2": 1.1, "r²SCAN+rVV10": 1.29, "optB88-vdW": 1.05, "RPBE": 1.15, "range": "0.24 eV, 21% of their mean size (0.24 eV without RPBE)"}, "top_above_the_free_molecule_eV": {"rev-vdW-DF2": -1.42, "r²SCAN+rVV10": -1.5, "optB88-vdW": -1.43, "RPBE": -0.71, "range": "0.79 eV, 62% of their mean size (0.08 eV without RPBE)", "signs": "agree"}, "reaction_energy_eV": {"rev-vdW-DF2": 0.13, "r²SCAN+rVV10": 0.02, "optB88-vdW": 0.02, "RPBE": 0.18, "range": "0.16 eV, of values near zero (0.11 eV without RPBE)", "signs": "too near zero to tell"}, "rates": {"about": "By transition-state theory, at kT/h over the highest in free energy of the top and the two sides, with no tunnelling, diffusion or count of equivalent paths. Where two fragments meet, a constant is per site, and is to be multiplied by both coverages. The adsorbate's atoms vibrate harmonically on a rigid slab, with imaginary modes and those under 50 cm⁻¹ raised to that, which understates the entropy of what is loosely bound.", "°C": [200, 300, 400], "forward": {"rev-vdW-DF2_zero_point_change_to_the_top_eV": -0.11, "rev-vdW-DF2_prefactor_over_the_top_at_300_°C_per_s": "1.2e+13", "log10_rate_constant_per_s": {"rev-vdW-DF2": [2.4, 4.3, 5.7], "r²SCAN+rVV10": [0.4, 2.7, 4.3], "optB88-vdW": [3.0, 4.8, 6.1], "RPBE": [1.9, 3.9, 5.4], "range": [2.6, 2.1, 1.8], "range_without_RPBE": [2.6, 2.1, 1.8]}}, "backward": {"rev-vdW-DF2_zero_point_change_to_the_top_eV": -0.01, "rev-vdW-DF2_prefactor_over_the_top_at_300_°C_per_s": "1.8e+12", "log10_rate_constant_per_s": {"rev-vdW-DF2": [2.0, 3.8, 5.0], "r²SCAN+rVV10": [-1.2, 1.1, 2.8], "optB88-vdW": [1.3, 3.3, 4.6], "RPBE": [2.1, 3.9, 5.1], "range": [3.3, 2.8, 2.3], "range_without_RPBE": [3.2, 2.7, 2.2]}}, "from_the_gas": {"about": "Of an ideal gas that is trapped at every collision, and then either leaves or takes this step, on 15 sites a nm².", "collisions_per_site_and_s_at_10_Pa": [16000.0, 14000.0, 13000.0], "log10_chance_per_collision": {"rev-vdW-DF2": [0.0, 0.0, 0.0], "r²SCAN+rVV10": [0.0, 0.0, 0.0], "optB88-vdW": [0.0, 0.0, 0.0], "RPBE": [0.0, 0.0, 0.0], "range": [0.0, 0.0, 0.0], "range_without_RPBE": [0.0, 0.0, 0.0]}}}, "in_rev-vdW-DF2": {"apart": {"C2H2*": "C to 2 Al and 1 Zr (×2)", "CH*": "C to 2 Al and 2 Zr"}, "along_the_path": {"before": {"eV_against_the_top_on_the_structures_mesh": -0.52, "parting_C1–C3_Å": 1.53, "bonded": "C to 2 Al and 1 Zr (×2)"}, "top": {"eV_against_the_top_on_the_structures_mesh": 0.0, "parting_C1–C3_Å": 2.19, "bonded": "C to 2 Al and 1 Zr (×2)"}, "after": {"eV_against_the_top_on_the_structures_mesh": -0.56, "parting_C1–C3_Å": 3.56, "bonded": "C to 2 Al and 2 Zr; C to 2 Al and 1 Zr"}}, "at_the_top": {"bonds_to_the_slab_Å": {"C1–Al(s)": [2.03, 2.03], "C1–Zr(s)": [2.27], "C3–Al(s)": [2.01, 2.01], "C3–Zr(s)": [2.33]}, "own_bonds_Å": {"C1–H2": 1.1, "C3–H4": 1.1}, "bader_charge_e": -3.02, "bader_charges_e": {"C1": -1.54, "H2": 0.06, "C3": -1.59, "H4": 0.05}, "work_function_eV": {"clean": 4.21, "with_it": 4.15}, "d_band_centre_of_the_bonded_atoms_when_clean_eV": 1.24, "largest_move_of_a_slab_atom_Å": 0.22, "wavenumbers_cm-1": "295i 301 443 452 471 537 557 606 746 790 3011 3020", "structure_Å": "C1 0.00 0.00 0.73; H2 0.01 -0.01 1.83; C3 1.56 -1.53 0.61; H4 1.58 -1.56 1.71; Zr(s) 0.66 -0.65 -1.34; Al(s) 0.31 1.90 0.07; Al(s) -1.89 -0.34 0.07; Al(s) 3.35 -1.06 -0.17; Al(s) 1.12 -3.33 -0.17"}}, "notes": ["No barrier was sought between the gas and its adsorbed state."], "run_times": ["a search for a fragment's poses with the learned potential PET-MAD (88 atoms): 219 s on 16 vCPUs (Intel Xeon).", "a search for a step's saddles with the learned potential PET-MAD (88 atoms): 974 s on 16 vCPUs (Intel Xeon).", "rev-vdW-DF2 search for a saddle and its ends in our DFT code, with the learned potential PET-MAD choosing the steps (88 atoms): 290 s on 16 vCPUs (AMD EPYC).", "rev-vdW-DF2 relaxation of a slab in our DFT code (84 atoms): 34 s on 16 vCPUs (Intel Xeon).", "rev-vdW-DF2 single point on a slab in our DFT code, with a search for lower electronic states, 3 runs (84 to 88 atoms): 63 to 661 s each on 16 vCPUs (AMD EPYC, Intel Xeon).", "r²SCAN+rVV10 single point on a slab in our DFT code, with a search for lower electronic states, 2 runs (84 to 88 atoms): 99 to 142 s each on 16 vCPUs (AMD EPYC).", "optB88-vdW single point on a slab in our DFT code, with a search for lower electronic states, 2 runs (84 to 88 atoms): 56 to 107 s each on 16 vCPUs (AMD EPYC, Intel Xeon).", "RPBE single point on a slab in our DFT code, with a search for lower electronic states, 2 runs (84 to 88 atoms): 31 s each on 16 vCPUs (AMD EPYC).", "searches for saddles and their ends with a learned potential, and not DFT (88 atoms): 12 s on one shared H100.", "rev-vdW-DF2 force constants of an adsorbate by finite differences in our DFT code (88 atoms): 715 s on 16 vCPUs (Intel Xeon)."]}